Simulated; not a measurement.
{"formula": "EuNpP2", "space_group": "R-3m", "property": "orbital make-up of the electronic states", "method": {"name": "r²SCAN, with Löwdin's projections of the states", "program": "our DFT code", "known_error": "In our tests on 61 crystals, our DFT code and VASP agreed within 0.05 eV on a centre and 1 point on a share nine times in ten, but another choice of orbitals often changes a share by 10 to 60% of itself, and typically moves a centre by 0.1 eV, or by 0.3 for an early metal's d and 0.7 for a metal's p."}, "notes": ["Our DFT code projects the states on free atoms' orbitals, made orthogonal by Löwdin's method, and our own script averages over energy, so counts and shares are approximate.", "A shell's centre is the mean energy of the middle 80% of its filled states, over all its element's atoms, and its marks are the means around their 10% and 90% points. Its count includes its share of the bonds, so a formally empty shell has one too.", "Energies are from the Fermi level, and states are counted down to −12 eV, or −17 for Eu 5d, Np 6d and P 3p. A shell may have gaps between its marks, so its centre is a mean and needn't be a level. Weight in a distant band can pull a mark far out, and the centre too.", "In reality the 5f states of Np are much changed by spin–orbit coupling and by correlation, which are left out, so their figures are only a rough guide.", "Densities of states are of both spins, and are converged to about 5%, except beside narrow peaks and in dips. Those at the Fermi level are averaged over about 0.1 eV, so beside a steep edge they take in its tail.", "The rest of the states lies in shells that aren't named, such as most elements' outer s, or in no orbital, as between the atoms. Most metals' empty p shells aren't projected on, so their neighbours' counts and shares take in part of that weight.", "The d shells of Eu and Np are wide enough to take in part of the neighbours' states, so their weight in the filled states and at the Fermi level can be too high.", "These states are calculated without spin–orbit coupling, which would split Eu 4f.", "The remaining notes are on the crystal's structure and ground state.", "r²SCAN puts Eu's filled 4f levels too high, which narrows the gap of a compound of divalent Eu or closes it, and its volume can be 5% too small.", "A partly filled 5f shell has several states in r²SCAN, and a calculation can end in one that is up to 0.1 eV per atom above the lowest, with another gap and another ranking of the magnetic orders. In our tests, r²SCAN's volumes for metals with moments on uranium, plutonium or americium ran from 6% too small to 15% too large.", "The ground state's moments on neptunium are the spins alone, without the orbital moments that spin–orbit coupling brings. The real moments on neptunium, and their order, may be quite different, and in many such metals they vanish.", "DFT can miss strong correlation in the 5f bands of neptunium, so the real states at the Fermi level may be quite different.", "r²SCAN can give a metal moments that are too large, or that the real one lacks, and can choose the wrong order."], "structure": {"cell": {"a": 4.094, "c": 20.455}, "sites": [["Eu", "3a", 0, 0, 0], ["Np", "3b", 0, 0, 0.5], ["P", "6c", 0, 0, 0.2442]], "relaxed_in": "r²SCAN", "starting_structure": "a guess, made by putting other elements into another crystal's structure, and relaxing or resizing it with learned potentials"}, "values": {"filled_shells": {"Eu 5d": {"electrons_per_atom": 1.6, "centre_eV": null, "lower_mark_eV": null, "upper_mark_eV": -0.7}, "Eu 4f": {"electrons_per_atom": 6.7, "centre_eV": -0.26, "lower_mark_eV": -0.5, "upper_mark_eV": -0.1}, "Np 6d": {"electrons_per_atom": 2.3, "centre_eV": null, "lower_mark_eV": null, "upper_mark_eV": -0.9}, "Np 5f": {"electrons_per_atom": 4.0, "centre_eV": -0.69, "lower_mark_eV": -1.7, "upper_mark_eV": -0.3}, "P 3p": {"electrons_per_atom": 3.7, "centre_eV": -1.86, "lower_mark_eV": -3.1, "upper_mark_eV": -1.0}}, "states_at_the_fermi_level_per_eV_per_atom": 1.22, "mean_states_per_eV_per_atom_in_ranges_from_the_fermi_level": {"−1.5 to 0 eV": 2.22, "−0.3 to 0 eV": 3.88, "0 to 0.3 eV": 0.48, "0 to 1.5 eV": 0.62}, "shares_at_the_fermi_level_percent": {"Eu 4f": 76, "Np 5f": 12, "P 3p": 5, "Eu 5d": 4, "Np 6d": 3, "the rest": 1}, "states_at_the_fermi_level_per_eV_per_atom_of_its_element": {"Eu 5d": 0.17, "Eu 4f": 3.68, "Np 6d": 0.16, "Np 5f": 0.61, "P 3p": 0.11}}, "ground_state": {"method": "r²SCAN", "program": "our DFT code", "energy_above_hull_meV_per_atom": 0, "magnetic_order": "ferromagnetic"}, "notes_on_the_results": {"notes": ["Part of Eu 5d lies far down, among the s bands, which pull its lower mark down to −9.2 eV, and can pull its centre too, which comes out at −2.84 eV, so neither is given as a value.", "Part of Np 6d lies far down, among the s bands, which pull its lower mark down to −9.3 eV, and can pull its centre too, which comes out at −2.92 eV, so neither is given as a value.", "Within 1.5 eV of the Fermi level the density of states, per eV and atom and averaged over about 0.1 eV, is highest (5.04) at −0.30 eV. It stays above half of that from −0.62 to −0.08 eV. Within 1.5 eV of the Fermi level it is lowest (0.18) at +0.65 eV."]}, "run_times": {"this_property": ["Our DFT code, r²SCAN single point with density of states (4 atoms, 10×10×10 k-mesh, 19×19×19 k-mesh for the density of states, spin-polarised): 53 s on 16 vCPUs (Intel Xeon)."]}}